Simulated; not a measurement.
{"formula": "Ta5Cr", "space_group": "C2/m", "property": "magnetic ground state among collinear orders", "method": {"name": "r²SCAN", "program": "dft", "known_error": "On metals of V to Ni other than oxides and halides in our tests, it told rightly whether a magnet has a net moment or is an antiferromagnet in 82 of 96, made strong magnets' net moments 14% too large on average, and gave moments to 13 of 22 that have no magnetic order. Its competing phases and elements may have used any of our builds. Put on one zero, their energies agreed within 0.13 meV per atom in nine of ten, but about one magnetic run in fifty ended in another state."}, "notes": ["The moments are spins alone, and a site's is that within a sphere whose radius is about 0.4 of its atom's shortest bond.", "A label such as Ta2 counts that element's sites, in the structure's order.", "The values with spin–orbit coupling rest on a further run, with no atom moved and the spins started along c. All the others leave it out.", "r²SCAN puts the magnetic metals Cr, Fe and Co too low in energy beside many of their compounds, so one that has been made can seem unstable, most of all where that element is among its competing phases.", "Plain r²SCAN's moments in the antiferromagnetic metals that we tested were about right where the measured ones are large, but 1 to 2 μB too high where those are about 2 μB or less. Plain r²SCAN also gives moments, small or large, to many metals that have no magnetic order."], "caution": "Some of these results are doubtful; see the notes after them.", "structure": {"cell": {"a": 10.291, "b": 3.207, "c": 6.517, "beta": 108.35}, "sites": [["Ta", "2a", 0, 0, 0], ["Ta", "4i", 0.3372, 0, 0.1804], ["Ta", "4i", 0.3432, 0, 0.6587], ["Cr", "2c", 0, 0, 0.5]], "relaxed_in": "r²SCAN", "starting_structure": "a calculated one from the Alexandria database"}, "values": {"magnetic_order": "antiferromagnetic", "kind_of_order_is_decided_in_this_method": false, "net_moment_μB_per_formula_unit": 0.0, "site_moments_μB": {"Ta2": [0.04, -0.04], "Ta3": [0.04, -0.04], "Cr": [0.6, -0.6]}, "with_spin_orbit": {"sizes_of_spin_moments_μB": {"Cr": 0.64}}, "without_it_on_the_same_k_points": {"sizes_of_spin_moments_μB": {"Cr": 0.65}}, "list_of_orders": [{"order": "the ground state's order (spins opposed in all of the Cr–Cr pairs at 5.38 Å and all at 6.52 Å)", "energy_meV_per_magnetic_atom": -1.3}, {"order": "spins opposed in none of the Cr–Cr pairs at 5.38 Å and all at 6.52 Å (0.3 μB on Cr)", "energy_meV_per_magnetic_atom": -0.9}, {"order": "no moments", "energy_meV_per_magnetic_atom": 0}]}, "ground_state": {"method": "r²SCAN", "program": "dft", "energy_above_hull_meV_per_atom": 78}, "notes_on_the_results": {"notes": ["By their coarse meshes of k-points, the list's energies can be several meV off.", "The magnetic order is undecided, since the lowest states are too close to rank with confidence. The values are for one of them. Spins are parallel out to 3.21 Å, and opposed in all of the Cr–Cr pairs at 5.39 Å and in none at 6.41 Å. DFT often gives a metal weak moments that the real one lacks, so this one's may not be real.", "This is the lowest state found from 13 collinear starts. The list's distances and energies, per Cr, are from rougher runs with fewer k-points, on the structure relaxed from parallel spins. With the two compared states relaxed and with the full k-points, this state lies 3.7 meV per Cr below the state without moments."]}}